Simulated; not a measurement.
{"material": "amorphous SiO₂/largely crystalline HfO₂ with an oxide layer of 75% Ca and 25% Ti", "family": "dipole layers between amorphous silica and largely crystalline hafnia", "design": {"dopant": "Ti", "codopant": "Ca", "share": 75}, "added_cations_1e14_per_cm2": {"Ca": 5.44, "Ti": 1.81}, "method": "Learned potentials made this structure. NEP89 quenched the two films, and PET-MAD relaxed them, and then, with every mass set to 25 u, melted the middle of the stack at 5000 K, held it at 3200 K for 4.5 ps, cooled it to 1400 K in 9 ps and then to 100 K, and relaxed it. r²SCAN at 500 eV (PAW, Γ point, dipole correction) then relaxed it for up to 12 steps, towards 0.12 eV/Å. Atoms tagged 0 stayed where the potentials put them, and those tagged 2 moved as one body. The undoped stacks' and crystalline oxides' values were calculated beforehand in the DFT code, with the same PAW files. A threshold shift is the vacuum step of a blank, which is the same stack with a layer of HfO₂, less this stack's.", "check_against_measurements": "This method missed its check: for six elements, differences between mean shifts were 0.32 V off, where 0.25 was allowed and predicting no change gives 0.44. That supports a large change's direction, and not its size. The other quantities are unchecked. No measured shift was compared for Ca. Measured with Ti alone, in other stacks: about +0.25 V for 1 nm of its oxide (Maeng et al., Applied Physics Letters 96, 082905, 2010).", "limits": "There is no silicon channel, gate metal or fixed charge, and the layer was put at the interface by hand. The potentials have no explicit long-range electrostatics. PET-MAD's energies favour large dipoles more than r²SCAN's do, so it probably exaggerates differences between layers. The slab's free faces can set its gap. The melt's height is fixed by an assumed volume for each oxide, which the added thickness mostly repeats.", "note": "This is one small glass. Its step scatters from glass to glass by 0.6 to 1.2 V, depending on the layer, so only the mean of many is a prediction. A state's shares are as the DFT code divides it among the atoms, and another division would give other shares.", "zero_of_the_shifts": "The blank only adds HfO₂ to HfO₂, which should shift nothing, yet its vacuum step lies 0.26 ± 0.05 V from that of the stack with no layer, for an unknown cause. So the zero of these shifts is unsure by about that much, and those from the blank were mostly more negative than the measured ones.", "threshold_shift_of_all_cells_V": {"mean": -0.563, "standard_error": 0.072, "cells": 128, "mean_from_the_stack_with_no_layer": -0.298}, "r2SCAN": {"vacuum_step_hafnia_less_silica_eV": -1.702, "slab_gap_eV": 2.775, "highest_filled_state_shares": {"O": 0.95, "Si": 0.04, "Hf": 0.0, "Ca": 0.01, "Ti": 0.0}, "lowest_empty_state_shares": {"O": 0.25, "Si": 0.0, "Hf": 0.03, "Ca": 0.01, "Ti": 0.7}, "threshold_shift_V": 0.083, "largest_force_left_eV_per_angstrom": 0.277, "dopants": {"Ca": {"effective_coordination_number": 4.89, "oxygen_bond_angstrom": 2.357, "share_of_its_oxygens_on_Si": 0.48, "share_of_its_oxygens_on_Hf": 0.52}, "Ti": {"effective_coordination_number": 4.57, "oxygen_bond_angstrom": 1.889, "share_of_its_oxygens_on_Si": 0.12, "share_of_its_oxygens_on_Hf": 0.75}}, "Si_O_Si_bridges": 43, "oxygens_on_one_Si": 10, "O_O_bonds": 0}, "structure_from_the_learned_potentials": {"cell_angstrom": [10.5, 10.5, 29.0], "elements": "O O O O O O Si Si O Si Si O Si Si O O O Si O O O O O Si O Si O O O O O O Si O O Si Si Si O Si O O O O Si O O O Si O O Si Si Si O Si O O O Si O Si O O O Si O O O Si O O O Hf O Hf O O Hf O O O O O Hf Hf O O O O O O Hf O Hf O O O O Hf O O O O O O Hf Hf Hf Hf O O Hf O O O Hf Hf O O O Hf O O O Hf Hf Hf O Hf O O O Hf Hf O O Hf O O O O O Hf O O Ca Ca Ti O O Ca Ca O O O Ca O Ti O Ca O", "tags": "010010110101110000001111100001100101110110010101000011100010001111111111211221122212122212112112111122211112121122222122212122222121121112112111111111111111111111", "positions_angstrom": [[6.141, 8.973, 7.539], [7.946, 3.28, 10.944], [9.391, 1.949, 9.299], [10.166, 5.298, 6.493], [1.157, 8.066, 10.206], [6.963, 2.756, 8.652], [8.331, 3.193, 9.398], [1.659, 5.104, 14.39], [1.742, 6.793, 5.721], [4.517, 8.674, 10.677], [8.683, 5.002, 7.099], [8.929, 0.117, 11.335], [4.615, 4.791, 14.919], [2.578, 1.23, 11.911], [5.403, 3.307, 6.694], [3.148, 7.397, 7.898], [1.824, 9.548, 8.222], [3.17, 6.574, 6.493], [3.683, 3.306, 8.672], [4.172, 9.455, 9.288], [4.177, 0.857, 11.923], [5.434, 3.47, 15.304], [10.024, 6.305, 11.408], [2.922, 3.799, 10.104], [4.89, 7.209, 10.217], [0.199, 6.823, 6.243], [8.494, 9.266, 6.815], [4.538, 7.1, 5.765], [6.724, 8.22, 5.244], [2.512, 2.497, 10.915], [7.814, 4.401, 13.202], [7.877, 6.436, 6.878], [0.592, 8.653, 8.809], [1.577, 4.756, 10.194], [10.077, 9.801, 9.292], [9.043, 0.412, 9.747], [1.682, 8.956, 11.478], [5.437, 0.116, 12.559], [7.638, 0.006, 9.053], [6.78, 5.666, 12.824], [5.699, 9.313, 11.581], [3.407, 5.007, 6.745], [8.854, 4.558, 8.673], [3.264, 8.522, 11.736], [5.357, 8.448, 6.182], [4.105, 4.686, 10.806], [4.016, 9.436, 6.524], [2.074, 1.412, 13.393], [8.147, 7.855, 6.033], [7.968, 3.675, 6.414], [6.979, 1.038, 6.706], [7.304, 10.127, 7.527], [8.782, 3.415, 12.319], [5.235, 5.66, 10.195], [3.894, 0.503, 16.517], [4.506, 4.257, 7.66], [0.11, 7.644, 7.645], [5.345, 5.358, 8.574], [6.5, 5.588, 11.223], [3.329, 9.028, 7.973], [9.567, 7.525, 5.265], [6.842, 2.643, 7.042], [5.347, 5.515, 13.652], [7.616, 6.879, 13.438], [1.76, 0.038, 11.127], [8.304, 0.642, 12.759], [1.609, 5.338, 12.795], [0.921, 8.625, 12.826], [6.754, 1.021, 12.472], [0.597, 5.155, 11.495], [10.283, 3.798, 11.943], [9.775, 9.348, 17.482], [10.439, 3.605, 23.754], [8.693, 9.015, 19.266], [8.753, 0.633, 18.754], [10.437, 10.296, 22.229], [5.188, 9.177, 21.942], [10.454, 4.766, 20.136], [5.331, 8.252, 19.869], [5.187, 6.455, 21.742], [5.188, 3.926, 21.932], [6.936, 3.606, 23.752], [3.407, 4.764, 20.07], [8.687, 9.181, 21.936], [4.956, 3.092, 19.866], [6.938, 5.044, 22.222], [10.44, 6.412, 23.694], [10.435, 1.162, 23.706], [6.973, 8.995, 16.224], [1.687, 9.176, 21.937], [4.431, 8.413, 15.963], [10.068, 7.418, 19.461], [1.687, 7.703, 23.326], [0.371, 1.624, 16.689], [3.485, 5.454, 18.045], [8.688, 3.931, 21.94], [7.544, 7.43, 18.611], [1.634, 6.521, 15.133], [5.21, 10.228, 14.118], [8.516, 2.277, 19.816], [5.195, 1.205, 21.745], [8.688, 6.458, 21.74], [3.435, 8.852, 23.756], [6.61, 2.096, 19.526], [3.463, 8.57, 20.434], [8.601, 3.654, 18.365], [5.998, 7.291, 16.935], [1.688, 2.457, 23.331], [8.782, 5.712, 19.17], [5.187, 7.705, 23.329], [0.01, 9.808, 20.154], [3.081, 4.26, 14.63], [10.44, 5.042, 22.223], [3.438, 6.409, 23.698], [1.692, 6.453, 21.74], [10.436, 8.853, 23.753], [3.438, 10.29, 22.228], [10.232, 3.63, 16.92], [6.937, 6.412, 23.697], [6.938, 8.854, 23.755], [8.689, 1.21, 21.745], [0.373, 0.392, 18.283], [1.69, 3.924, 21.936], [6.935, 9.533, 20.212], [3.439, 3.603, 23.753], [3.439, 5.042, 22.223], [8.687, 7.708, 23.324], [5.189, 2.458, 23.327], [3.44, 1.161, 23.697], [6.72, 3.336, 16.796], [1.684, 1.203, 21.748], [1.852, 9.226, 16.06], [5.045, 9.192, 18.197], [6.938, 10.296, 22.23], [1.67, 3.415, 19.783], [0.186, 2.138, 19.399], [5.012, 6.631, 18.64], [8.688, 2.458, 23.331], [3.248, 2.166, 19.718], [7.143, 4.929, 20.158], [6.942, 1.163, 23.705], [1.803, 4.091, 17.887], [2.229, 7.027, 18.381], [1.547, 8.202, 19.92], [5.012, 3.844, 18.045], [4.358, 5.821, 16.185], [8.682, 0.263, 15.931], [2.743, 8.287, 14.21], [5.628, 10.247, 15.925], [6.622, 1.257, 16.381], [6.943, 5.532, 16.516], [2.424, 1.969, 15.364], [8.652, 5.506, 15.074], [2.012, 9.757, 18.629], [8.582, 10.016, 13.835], [9.737, 5.628, 17.242], [9.231, 8.135, 12.376], [8.958, 2.057, 13.171], [3.262, 9.43, 17.127], [8.541, 3.299, 15.89], [0.553, 7.486, 16.875], [0.521, 4.16, 15.098]]}, "structure_after_r2SCAN": {"cell_angstrom": [10.5, 10.5, 29.0], "elements": "O O O O O O Si Si O Si Si O Si Si O O O Si O O O O O Si O Si O O O O O O Si O O Si Si Si O Si O O O O Si O O O Si O O Si Si Si O Si O O O Si O Si O O O Si O O O Si O O O Hf O Hf O O Hf O O O O O Hf Hf O O O O O O Hf O Hf O O O O Hf O O O O O O Hf Hf Hf Hf O O Hf O O O Hf Hf O O O Hf O O O Hf Hf Hf O Hf O O O Hf Hf O O Hf O O O O O Hf O O Ca Ca Ti O O Ca Ca O O O Ca O Ti O Ca O", "tags": "010010110101110000001111100001100101110110010101000011100010001111111111211221122212122212112112111122211112121122222122212122222121121112112111111111111111111111", "positions_angstrom": [[6.141, 8.973, 7.539], [7.985, 3.291, 10.938], [9.391, 1.949, 9.299], [10.166, 5.298, 6.493], [1.208, 8.118, 10.213], [6.963, 2.756, 8.652], [8.335, 3.194, 9.387], [1.885, 5.342, 14.166], [1.742, 6.793, 5.721], [4.556, 8.674, 10.655], [8.683, 5.002, 7.099], [8.971, 0.125, 11.317], [4.786, 4.87, 14.711], [2.752, 1.219, 11.878], [5.403, 3.307, 6.694], [3.148, 7.397, 7.898], [1.824, 9.548, 8.222], [3.17, 6.574, 6.493], [3.683, 3.306, 8.672], [4.172, 9.455, 9.288], [4.345, 0.903, 11.638], [5.51, 3.459, 15.031], [10.033, 6.332, 11.185], [2.98, 3.81, 10.118], [4.822, 7.175, 10.254], [0.199, 6.823, 6.243], [8.494, 9.266, 6.815], [4.538, 7.1, 5.765], [6.724, 8.22, 5.244], [2.541, 2.602, 11.075], [7.955, 4.467, 13.151], [7.877, 6.436, 6.878], [0.592, 8.653, 8.809], [1.649, 4.776, 10.078], [10.077, 9.801, 9.292], [9.047, 0.418, 9.73], [1.743, 9.041, 11.454], [5.539, 0.137, 12.37], [7.638, 0.006, 9.053], [6.976, 5.755, 12.712], [5.823, 9.311, 11.444], [3.407, 5.007, 6.745], [8.854, 4.558, 8.673], [3.328, 8.643, 11.756], [5.357, 8.448, 6.182], [4.198, 4.646, 10.825], [4.016, 9.436, 6.524], [2.499, 1.13, 13.456], [8.147, 7.855, 6.033], [7.968, 3.675, 6.414], [6.979, 1.038, 6.706], [7.304, 10.127, 7.527], [8.889, 3.455, 12.262], [5.282, 5.658, 10.193], [4.441, 0.531, 16.529], [4.506, 4.257, 7.66], [0.11, 7.644, 7.645], [5.345, 5.358, 8.574], [6.626, 5.647, 11.123], [3.329, 9.028, 7.973], [9.567, 7.525, 5.265], [6.842, 2.643, 7.042], [5.545, 5.652, 13.524], [7.842, 6.957, 13.299], [1.83, 0.121, 11.077], [8.388, 0.682, 12.742], [1.672, 5.523, 12.589], [0.952, 8.763, 12.799], [6.84, 1.06, 12.447], [0.646, 5.226, 11.337], [10.375, 3.864, 11.866], [10.18, 9.074, 17.286], [10.937, 3.4, 23.595], [9.17, 8.824, 19.108], [9.243, 0.432, 18.443], [10.936, 10.091, 22.069], [5.686, 8.973, 21.782], [10.957, 4.523, 19.989], [5.86, 7.928, 19.819], [5.685, 6.251, 21.583], [5.686, 3.721, 21.773], [7.434, 3.402, 23.592], [3.89, 4.598, 19.924], [9.186, 8.976, 21.777], [5.577, 2.961, 19.701], [7.436, 4.84, 22.063], [10.938, 6.207, 23.535], [10.934, 0.958, 23.546], [7.194, 8.986, 16.094], [2.185, 8.971, 21.778], [4.652, 8.445, 15.888], [10.529, 7.215, 19.359], [2.185, 7.499, 23.166], [0.756, 1.595, 16.521], [3.886, 5.286, 17.962], [9.187, 3.726, 21.78], [7.963, 7.25, 18.474], [1.983, 6.781, 14.869], [5.187, 10.192, 13.897], [9.124, 2.006, 19.605], [5.693, 1.0, 21.585], [9.186, 6.253, 21.58], [3.933, 8.647, 23.597], [7.186, 1.893, 19.529], [3.968, 8.12, 20.385], [9.16, 3.483, 18.26], [6.251, 7.251, 16.775], [2.186, 2.252, 23.171], [9.245, 5.531, 19.07], [5.685, 7.5, 23.169], [0.463, 9.62, 19.957], [3.254, 4.416, 14.354], [10.938, 4.838, 22.063], [3.936, 6.204, 23.538], [2.19, 6.248, 21.58], [10.934, 8.648, 23.594], [3.936, 10.085, 22.068], [10.571, 3.565, 16.687], [7.435, 6.208, 23.538], [7.436, 8.649, 23.595], [9.187, 1.006, 21.586], [0.932, 0.089, 17.938], [2.188, 3.719, 21.776], [7.417, 9.32, 20.068], [3.937, 3.398, 23.594], [3.937, 4.837, 22.064], [9.185, 7.503, 23.165], [5.687, 2.254, 23.168], [3.938, 0.956, 23.538], [6.962, 3.38, 16.372], [2.182, 0.999, 21.588], [2.117, 9.588, 16.358], [5.4, 8.93, 18.199], [7.436, 10.091, 22.07], [2.172, 3.147, 19.618], [0.79, 1.79, 19.226], [5.47, 6.416, 18.475], [9.186, 2.253, 23.172], [3.849, 2.036, 19.583], [7.539, 4.756, 20.004], [7.44, 0.958, 23.546], [2.288, 3.878, 17.706], [2.657, 6.848, 18.244], [2.038, 7.99, 19.826], [5.545, 3.675, 17.85], [4.612, 5.786, 16.066], [8.991, 0.14, 15.911], [2.826, 8.865, 14.222], [5.954, 10.274, 15.603], [6.967, 1.268, 15.964], [7.197, 5.501, 16.196], [2.942, 2.04, 15.336], [9.02, 5.595, 14.912], [2.618, 9.663, 18.768], [8.653, 10.042, 13.8], [10.074, 5.562, 17.143], [9.328, 8.207, 12.168], [9.075, 2.091, 13.102], [3.802, 9.475, 17.224], [8.877, 3.346, 15.698], [0.992, 7.307, 16.797], [0.751, 4.439, 14.935]]}, "run_times": ["melt and quench of 2 cells with the learned potential PET-MAD, 64 runs (162 atoms): 3,599 to 6,695 s each on 4 vCPUs (AMD EPYC, Intel Xeon).", "r²SCAN relaxation, 128 runs (162 atoms): 122 to 796 s each on 16 vCPUs (AMD EPYC, Intel Xeon).", "HSE06 single point, 4 runs (162 atoms): 448 to 781 s each on 16 vCPUs (AMD EPYC, Intel Xeon)."]}